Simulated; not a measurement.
{"step": "SiH2I2* → SiH2I* + I*", "face": "CsCl-type RuSi(110)", "about": "Part of a network of reactions for the thermal atomic layer deposition of RuSi on itself. The slab was cut from the crystal at rev-vdW-DF2's lattice (a = 2.931 Å), and is 6.3 Å thick, with its lowest 50% of atoms held and Ru and Si outermost. In rev-vdW-DF2 it had the lowest surface energy of 8 endings of 5 low-index faces that aren't polar, each in its smallest cell, at chemical potentials midway between those of the film's equilibria with its two neighbouring solids. In rev-vdW-DF2's tests of this slab with Cl, CO and an adatom, a finer k-mesh than the energies' moved an energy of adsorption by up to 0.03 eV (1.5%), a wider cell (where the site was the same) by 0.02 eV (1.1%), and more held layers by 0.04 eV (2.2%), where the percentages are of those energies' mean size. The film is taken to be this form of the crystal, though it may grow in another, or be amorphous.", "method": "Plane-wave PAW DFT in our DFT code. rev-vdW-DF2 made the structures and vibrations, from starts that learned potentials proposed, and r²SCAN+rVV10, optB88-vdW and RPBE are single points on those structures. optB88-vdW is close kin to rev-vdW-DF2, so their agreement shows little, and RPBE has no dispersion, so it binds large fragments too weakly. A star marks what is adsorbed. Each fragment is alone in its cell on a clean face, where a film that grows is crowded and rough. Energies are electronic, with no zero-point energy unless they say so. The slab is Ru32Si32, with its lowest 32 atoms held, in a cell of 0.97 nm² by 22.5 Å, with a dipole correction. Its k-mesh is 2×2 shifted for structures and 3×3 for energies, which are extrapolated from a Gaussian smearing of 0.2 eV. Each energy had a search for lower electronic states. rev-vdW-DF2's also tested for a magnet, and the other methods have spin only where it found one. Wavenumbers are with the slab held still, so by the reduced mass the stretch of a bond to one of its atoms is too low, by up to about half where that atom is much the lighter. Reactants and products are each at their lowest found, and apart, from runs that aren't among those timed here. For a metal complex that any cycle doses, a whole silane, H2, O2, O3 and N2O, that is only among the forms in which it lands from the gas. Free molecules and solids were relaxed in rev-vdW-DF2 too, in cells and meshes of their own, and each method has one cutoff for them and the slab. Atoms count as bonded within 1.22 times the sum of their covalent radii plus 0.1 Å, and hollows of different stacking aren't told apart.", "search": "The learned potential PET-MAD began 36 scans and 80 guesses with the bonds half made, and refined the lowest. Another learned potential climbed from 32 copies of the lowest tops. DFT tried 3 of the lowest paths, and a lower one may exist. Moves between sites and conformers are taken to be faster than the step. One calculator jumped between all these structures, which is the likely cause of any warning on its trajectory's energy.", "known_errors": ["Against 15 barriers of small molecules on Ru, Rh, Ir and NiAl, derived from measurements (three are those of functionals that match molecular beams, one of them RPBE), the mean absolute error was 0.41 eV (46% of the mean size) in rev-vdW-DF2, 0.50 (55%) in r²SCAN+rVV10, 0.35 (39%) in optB88-vdW and 0.16 (18%) in RPBE. On average rev-vdW-DF2 put the 7 from the gas 0.56 eV (77%) too low, the 5 splittings on the surface 0.29 eV (31%) too low and the 3 recombinations 0.28 eV (22%) too high. In rev-vdW-DF2, 29 differences between them of over 0.2 eV (0.87 on average) were 58% off, and 86% had the right sign. So rev-vdW-DF2 missed our pass mark (0.2 eV and 25%, with differences under 50% off and 85% right in sign). RPBE met it. Trends between faces are barely tested. No measured case had a halogen, a precursor or a large ligand, or was on Mo or a silicide.", "A random 162 steps were searched again on PET-MAD alone, about three times as hard and from another seed. In rev-vdW-DF2 its top was over 0.1 eV lower (about 14% of a typical barrier) in 24, and that much higher in 11. Only 10 of the lower ones were converged saddles that lead to the products, and those were at most 0.5 eV lower.", "As a test of the program alone, VASP made r²SCAN+rVV10 single points on the same structures for 1099 steps of smaller fragments without spin. Its barriers differed from our DFT code's by a mean 0.004 eV (0.6% of their mean size), and by at most 0.03."], "outcome": "On the lowest proposed path DFT couldn't converge this step's saddle, so the barrier is only an estimate, which may be too high or too low. The top is no stationary point: DFT relaxed it with its reacting coordinates held where PET-MAD's path was highest, and with springs on any other bond within the adsorbate that was about to part. ", "reaction_energy_eV": {"rev-vdW-DF2": -0.68, "r²SCAN+rVV10": -0.62, "optB88-vdW": -0.76, "RPBE": -0.48, "range": "0.28 eV, 44% of their mean size (0.14 eV without RPBE)", "signs": "agree"}, "in_rev-vdW-DF2": {"apart": {"SiH2I2*": "Si to 2 Ru; H to 1 Ru (×2)", "I*": "I to 2 Ru", "SiH2I*": "Si to 1 Ru; I to 1 Ru"}, "at_the_top": {"bonds_to_the_slab_Å": {"I1–Ru(s)": [2.88], "I1–Si(s)": [3.09], "Si2–Ru(s)": [2.36, 2.39], "Si2–Si(s)": [2.7], "H3–Ru(s)": [1.69], "H4–Ru(s)": [1.68]}, "own_bonds_Å": {"I1–Si2": 2.86, "Si2–H3": 1.77, "Si2–H4": 1.77, "Si2–I5": 2.47}, "bader_charge_e": 0.02, "bader_charges_e": {"I1": -0.25, "Si2": 1.31, "H3": -0.32, "H4": -0.3, "I5": -0.42}, "work_function_eV": {"clean": 5.14, "with_it": 4.83}, "d_band_centre_of_the_bonded_atoms_when_clean_eV": -1.33, "largest_move_of_a_slab_atom_Å": 0.24, "wavenumbers_cm-1": "6i 33 39 56 94 101 124 184 241 278 425 806 859 1706 1743", "structure_Å": "I1 0.00 0.00 2.60; Si2 -1.86 2.05 1.86; H3 -1.16 3.67 1.76; H4 -3.23 0.94 1.67; I5 -2.69 2.64 4.11; Si(s) -0.36 1.21 -0.22; Ru(s) 0.38 -1.12 -0.02; Ru(s) -1.28 3.52 0.08; Ru(s) -3.05 1.19 0.02"}}, "doubts": ["Some of these results are doubtful; see the notes after them."], "notes_on_the_results": {"doubts": ["On PET-MAD the molecule broke as it landed in 80 of 112 tries, so it probably also has a faster way to split than this one."]}, "run_times": ["a search for a fragment's poses with the learned potential PET-MAD (69 atoms): 579 s on 16 vCPUs (Intel Xeon).", "a search for a step's saddles with the learned potential PET-MAD (69 atoms): 1,098 s on 16 vCPUs (Intel Xeon).", "rev-vdW-DF2 search for a saddle and its ends in our DFT code, with the learned potential PET-MAD choosing the steps (69 atoms): 2,431 s on 16 vCPUs (Intel Xeon).", "rev-vdW-DF2 relaxation of a slab in our DFT code (64 atoms): 22 s on 16 vCPUs (AMD EPYC).", "rev-vdW-DF2 single point on a slab in our DFT code, with a search for lower electronic states, 3 runs (64 to 69 atoms): 13 to 152 s each on 16 vCPUs (AMD EPYC).", "r²SCAN+rVV10 single point on a slab in our DFT code, with a search for lower electronic states, 2 runs (64 to 69 atoms): 57 to 99 s each on 16 vCPUs (AMD EPYC).", "optB88-vdW single point on a slab in our DFT code, with a search for lower electronic states, 2 runs (64 to 69 atoms): 25 to 27 s each on 16 vCPUs (AMD EPYC).", "RPBE single point on a slab in our DFT code, with a search for lower electronic states, 2 runs (64 to 69 atoms): 15 to 32 s each on 16 vCPUs (AMD EPYC, Intel Xeon).", "searches for saddles and their ends with a learned potential, and not DFT (69 atoms): 19 s on one shared H100.", "rev-vdW-DF2 force constants of an adsorbate by finite differences in our DFT code (69 atoms): 668 s on 16 vCPUs (Intel Xeon)."]}